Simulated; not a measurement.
{"fragment": "Zr(CH3O)(MeCp)(CH3)", "formula": "ZrC8H13O", "abbreviations": {"MeCp": "methylcyclopentadienyl, C6H7"}, "face": "ZrSi₂(021)", "about": "Part of a network of reactions for the thermal atomic layer deposition of ZrSi2 on itself. The slab was cut from the crystal at rev-vdW-DF2's lattice (a = 3.698, b = 14.789, c = 3.674 Å), and is 8.9 Å thick, with its lowest 56% of atoms held and Si outermost. In rev-vdW-DF2 it had the lowest surface energy, by only 2.8%, of 36 endings of 9 low-index faces that aren't polar, each in its smallest cell, at chemical potentials midway between those of the film's equilibria with its two neighbouring solids. In rev-vdW-DF2's tests of this slab with Cl, CO and an adatom, a finer k-mesh than the energies' moved an energy of adsorption by up to 0.02 eV (1.3%), a wider cell (where the site was the same) by 0.03 eV (2.3%), and more held layers by 0.10 eV (7.1%), where the percentages are of those energies' mean size. By rev-vdW-DF2's static energies this ending would take up more Si even at the film's Si-poor limit, so a lone fragment here binds to a face that would probably be partly covered.", "method": "Plane-wave PAW DFT. rev-vdW-DF2 made the structures and vibrations, from starts that learned potentials proposed, and r²SCAN+rVV10, optB88-vdW and RPBE are single points on those structures. optB88-vdW is close kin to rev-vdW-DF2, so their agreement shows little, and RPBE has no dispersion, so it binds large fragments too weakly. A star marks what is adsorbed. Each fragment is alone in its cell on a clean face, where a film that grows is crowded and rough. Energies are electronic, with no zero-point energy unless they say so. The slab is Zr30Si60, with its lowest 50 atoms held, in a cell of 1.53 nm² by 27.5 Å, with a dipole correction. Its k-mesh is 2×2 shifted for structures and 2×2 shifted for energies, which are extrapolated from a Gaussian smearing of 0.2 eV. Each energy had a search for lower electronic states. rev-vdW-DF2's also tested for a magnet, and the other methods have spin only where it found one. Free molecules and solids were relaxed in rev-vdW-DF2 too, in cells and meshes of their own, and each method has one cutoff for them and the slab. Atoms count as bonded within 1.22 times the sum of their covalent radii plus 0.1 Å, and hollows of different stacking aren't told apart. Wavenumbers are with the slab held still, so by the reduced mass the stretch of a bond to one of its atoms is too low, by up to about half where that atom is much the lighter.", "search": "The learned potential PET-MAD relaxed 112 starts, which were made by docking it at random sites. It then tried 96 changes to the lowest. Another learned potential relaxed 144 more starts. DFT relaxed 4 of the proposed structures.", "known_errors": ["Against 9 binding energies of H, O and small molecules on Ru, Rh and Ir, derived from measurements, the mean absolute error was 0.33 eV (29% of the mean size) in rev-vdW-DF2, 0.49 (43%) in r²SCAN+rVV10, 0.33 (29%) in optB88-vdW and 0.29 (25%) in RPBE. In rev-vdW-DF2, all of them were too strong. RPBE's error is mostly that of NH₃ and two alkanes, which it binds too weakly or not at all. In rev-vdW-DF2, 7 differences between them of over 0.2 eV (0.61 on average) were 25% off, and 100% had the right sign. So rev-vdW-DF2 missed our pass mark (0.2 eV and 25%, with differences under 50% off and 85% right in sign). Trends between faces are barely tested. No measured case had a halogen, a precursor or a large ligand, or was on Mo or a compound.", "In all 26 whole reactions that were checked against tabulated enthalpies (of metal halides, carbonyls and RuO₄), all four methods put the way from the gaseous precursor to the film too far uphill, by a mean 1.6 to 1.9 eV a molecule (47% to 57% of the mean size). Their spread doesn't show this error, and how it's shared among the steps is unknown.", "A random 75 early fragments were searched again, about three times as hard and from another seed. In rev-vdW-DF2 that found a state over 0.1 eV lower (3% of a mean formation energy) in 6 of them, by at most 0.8 eV. The larger ones among them had had about 50 to 65 starts on PET-MAD, where later ones have 112."], "first_starts_that_became_something_else_on_PET-MAD": {"Zr(CH3O)(MeCp)* + CH3*": 4, "ZrH(cyclo[C(CH3)CCHCHCH])(CH3O)* + CH3*": 1, "Zr(cyclo[C(CH3)CHCHO(CH3)CHCH])(CH3)*": 1, "ZrH(cyclo[C(CH3)CCHCHCH])(CH3O)(CH3)*": 1}, "formation_energy_eV": {"reaction": "Zr(solid) + 8 CH4(g) + H2O(g) → Zr(CH3O)(MeCp)(CH3)* + 10.5 H2(g)", "rev-vdW-DF2": 3.64, "r²SCAN+rVV10": 4.28, "optB88-vdW": 3.45, "RPBE": 6.58, "range": "3.13 eV, 70% of their mean size (0.83 eV without RPBE)", "signs": "agree"}, "in_rev-vdW-DF2": {"bonded": "Zr to 3 Si and 3 Zr; C to 1 Zr; H to 1 Zr; O to 1 Zr", "bonds_to_the_slab_Å": {"Zr1–Si(s)": [2.73, 2.78, 3.19], "Zr1–Zr(s)": [3.36, 3.48, 3.85], "C2–Zr(s)": [2.64], "H3–Zr(s)": [2.23], "O23–Zr(s)": [2.22]}, "own_bonds_Å": {"Zr1–C2": 2.35, "Zr1–C10": 2.57, "C6–C10": 1.5, "Zr1–C11": 2.55, "C10–C11": 1.42, "Zr1–C13": 2.53, "C11–C13": 1.42, "Zr1–C15": 2.51, "C13–C15": 1.42, "Zr1–C17": 2.52, "C10–C17": 1.43, "C15–C17": 1.42, "Zr1–O23": 2.15, "C19–O23": 1.42}, "bader_charge_e": 0.1, "bader_charges_e": {"Zr1": 1.87, "C2": -0.56, "C6": 0.04, "C10": -0.11, "C11": -0.17, "C13": -0.15, "C15": -0.15, "C17": -0.16, "C19": 0.49, "O23": -1.2}, "work_function_eV": {"clean": 4.93, "with_it": 4.19}, "d_band_centre_of_the_bonded_atoms_when_clean_eV": 1.3, "largest_move_of_a_slab_atom_Å": 0.23, "wavenumbers_cm-1": "39 50 79 88 97 112 123 134 161 177 194 224 245 257 271 292 307 321 327 347 393 403 532 583 600 604 624 788 789 835 840 880 924 962 1005 1011 1024 1038 1062 1112 1138 1222 1224 1231 1317 1343 1364 1382 1391 1396 1407 1422 1428 1428 1447 1478 2673 2871 2909 2931 2941 2984 2985 2990 3012 3104 3120 3133 3147", "poses_and_their_eV_above_it_on_the_structures_mesh": [["Zr to 3 Si and 3 Zr; C to 1 Zr; H to 1 Zr; O to 1 Zr", 0.0], ["Zr to 3 Si and 2 Zr; C to 1 Si and 1 Zr; H to 1 Zr; O to 1 Zr", 0.01], ["Zr to 2 Si and 2 Zr; C to 1 Si and 1 Zr", 0.12]], "structure_Å": "Zr1 0.00 0.00 1.30; C2 2.31 0.08 1.73; H3 3.32 0.14 1.26; H4 2.41 -0.85 2.32; H5 2.34 0.94 2.43; C6 0.90 -2.84 3.37; H7 0.58 -3.50 4.19; H8 0.98 -3.45 2.46; H9 1.90 -2.46 3.63; C10 -0.09 -1.73 3.20; C11 -1.33 -1.81 2.50; H12 -1.68 -2.69 1.96; C13 -2.04 -0.60 2.67; H14 -3.02 -0.37 2.27; C15 -1.24 0.26 3.46; H16 -1.51 1.27 3.76; C17 -0.04 -0.43 3.78; H18 0.78 -0.04 4.39; C19 0.43 2.96 2.42; H20 -0.21 3.86 2.49; H21 1.47 3.29 2.25; H22 0.38 2.41 3.37; O23 -0.02 2.15 1.34; Si(s) 0.06 -0.09 -1.89; Zr(s) -1.82 -2.18 -1.31; Zr(s) -0.03 2.59 -0.83; Zr(s) 2.70 0.15 -0.88; Si(s) 0.86 -1.99 -0.45; Si(s) -1.96 0.50 -0.53"}, "run_times": ["a search for a fragment's poses with the learned potential PET-MAD (113 atoms): 1,226 s on 16 vCPUs (AMD EPYC).", "relaxations with a learned potential, and not DFT (113 atoms): 44 s on one shared H100.", "rev-vdW-DF2 relaxation of a slab, 5 runs (90 to 113 atoms): 52 to 687 s each on 16 vCPUs (AMD EPYC, Intel Xeon).", "rev-vdW-DF2 single point on a slab, with a search for lower electronic states, 4 runs (90 to 113 atoms): 38 to 339 s each on 16 vCPUs (AMD EPYC, Intel Xeon).", "r²SCAN+rVV10 single point on a slab, with a search for lower electronic states, 2 runs (90 to 113 atoms): 129 to 403 s each on 16 vCPUs (AMD EPYC, Intel Xeon).", "optB88-vdW single point on a slab, with a search for lower electronic states, 2 runs (90 to 113 atoms): 42 to 58 s each on 16 vCPUs (AMD EPYC, Intel Xeon).", "RPBE single point on a slab, with a search for lower electronic states, 2 runs (90 to 113 atoms): 25 to 39 s each on 16 vCPUs (AMD EPYC).", "rev-vdW-DF2 force constants of an adsorbate by finite differences in the DFT code, 4 runs (113 atoms): 617 to 1,275 s each on 16 vCPUs (AMD EPYC, Intel Xeon)."]}